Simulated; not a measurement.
{"formula": "Sr3Ru2Sn7", "space_group": "Cmmm", "property": "Mössbauer parameters", "of": {"nucleus": "119Sn"}, "method": {"name": "r²SCAN", "program": "dft", "known_error": "In our tests its isomer shifts missed 27 measured ones by 0.12 mm/s on average, and its splittings were typically a quarter off, and too large for tin(II)."}, "notes": ["The parameters are for atoms at rest. Velocities are for the γ ray of 23.87 keV. The splitting has the sign of eQVzz, for the excited level's tabulated quadrupole moment Q of −132 mb (Stone, IAEA, INDC(NDS)-0833, 2021). A site's number counts its element's sites in the structure's order.", "The isomer shift is against CaSnO₃ or SnO₂, from the density at the nucleus by a straight line that is fitted to the measured shifts of 27 sites. How well it ranks similar crystals hasn't been tested.", "Spin–orbit coupling is left out, which can move the gradients at and beside Sn. In our tests it moved some heavy elements' by next to nothing, and Bi's in Bi₂Se₃ by over half."], "values": {"sites": {"Sn1": {"isomer_shift_mm_per_s": 2.42, "quadrupole_splitting_mm_per_s": -0.73, "Vzz_1e21_V_per_m2": 8.79, "asymmetry": 0.05, "Vzz_axis": "along b"}, "Sn2": {"isomer_shift_mm_per_s": 2.02, "quadrupole_splitting_mm_per_s": -1.26, "Vzz_1e21_V_per_m2": 14.3, "asymmetry": 0.6, "Vzz_axis": "along a"}, "Sn3": {"isomer_shift_mm_per_s": 2.12, "quadrupole_splitting_mm_per_s": -2.61, "Vzz_1e21_V_per_m2": 29.7, "asymmetry": 0.6, "Vzz_axis": "along c"}, "Sn4": {"isomer_shift_mm_per_s": 2.1, "quadrupole_splitting_mm_per_s": -2.53, "Vzz_1e21_V_per_m2": 28.9, "asymmetry": 0.59, "Vzz_axis": "along a"}}, "mean_isomer_shift_mm_per_s": 2.13}, "structure": {"cell": {"a": 4.76, "b": 28.076, "c": 4.801}, "sites": [["Sr", "2a", 0, 0, 0], ["Sr", "4j", 0, 0.317, 0.5], ["Ru", "4i", 0, 0.1257, 0], ["Sn", "2c", 0.5, 0, 0.5], ["Sn", "4i", 0, 0.2179, 0], ["Sn", "4i", 0, 0.412, 0], ["Sn", "4j", 0, 0.0874, 0.5]], "relaxed_in": "r²SCAN", "starting_structure": "a calculated one from the Alexandria database"}, "ground_state": {"method": "r²SCAN", "program": "dft", "energy_above_hull_meV_per_atom": 51, "magnetic_order": "none"}, "notes_on_the_results": {"notes": ["By Löwdin's projections, Sn2's valence shell holds 1.36 s and 2.80 p electrons, of which the p orbital along the axis of Vzz holds 0.82 electrons, and the two across it 0.99 each on average; Sn3's valence shell holds 1.39 s and 2.54 p electrons, of which the p orbital along the axis of Vzz holds 0.68 electrons, and the two across it 0.93 each on average; Sn4's valence shell holds 1.39 s and 2.54 p electrons, of which the p orbital along the axis of Vzz holds 0.68 electrons, and the two across it 0.93 each on average. These counts move charge from anions to cations, so they compare only between sites with like neighbours, and to about 0.03 electron. In our tests such counts followed large changes of a gradient, but not always those of about 10%. In a few test crystals an s electron was worth about +3.6 mm/s of shift, and a p electron −0.4."]}, "run_times": {"this_property": ["r²SCAN single point with electric field gradients, 2 runs (12 atoms): 16 s (630 k-points) and 16 s (432 k-points) on 16 vCPUs (AMD EPYC).", "r²SCAN single point (12 atoms, 432 k-points): 19 s on 16 vCPUs (AMD EPYC).", "Together these used 14 vCPU-minutes."]}}